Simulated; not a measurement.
{"formula": "MnRhSbO6", "space_group": "P-31c", "property": "magnetocrystalline anisotropy and orbital moments", "method": {"name": "r²SCAN with spin–orbit coupling, by second variation with a local stand-in for r²SCAN's exchange–correlation kernel in the spins' response", "program": "dft", "known_error": "On 20 ferromagnetic metals in our tests, given their measured structures and orders, it had the measured easy direction for 15 and the anisotropy constant within a factor of two for 10, but another order can reverse its sign."}, "notes": ["These values belong to the calculated collinear order, which may well not be the real one, and another order would have others.", "The finest k-mesh has 2,560 points, with 114 empty bands and a smearing of 0.1 eV.", "The remaining notes are on the crystal's structure and ground state.", "The magnetic orders were compared without spin–orbit coupling, which is strong on Rh, and can change which is lowest.", "r²SCAN+U can choose the wrong magnetic order, or give one to a crystal that really has none."], "caution": "The crystal's structure or ground state is in some doubt; see the notes after the results.", "values": {"anisotropy_constant_MJ_per_m3": null}, "structure": {"cell": {"a": 5.094, "c": 8.701}, "sites": [["Mn", "2b", 0, 0, 0], ["Rh", "2c", "1/3", "2/3", 0.25], ["Sb", "2d", "2/3", "1/3", 0.25], ["O", "12i", 0.0013, 0.343, 0.1274]], "relaxed_in": "r²SCAN+U (U = 1.7 eV on Mn)", "starting_structure": "a calculated one from the Alexandria database"}, "ground_state": {"method": "r²SCAN+U", "program": "dft", "energy_above_hull_meV_per_atom": 135, "magnetic_order": "ferrimagnetic", "kind_of_order_is_decided_in_this_method": false}, "notes_on_the_results": {"notes": ["None of the figures below is given as a value, since it is an oxide or a halide that comes out as a metal, which is often false and then spoils the anisotropy.", "Spin–orbit coupling is added to the collinear state by second variation. In r²SCAN the spin moments within atomic spheres are Mn 3.43, Rh −0.37, O −0.06 μB. This calculation leaves out the U, so its moments and gap differ from the ground state's. The net spin moment gives μ₀M = 0.36 T. The magnetic atoms are taken to be those of Mn.", "The spins come out lying in the plane at right angles to c. Along c they cost 1.63 meV per magnetic atom more, so K = −2.67 MJ/m³, to within about 0.32 from the k-points and their smearing.", "Orbital moments within atomic spheres, in second variation, with the spins along c and then along [1 −1 0], and positive where parallel to the atom's spin: Mn −0.014 and −0.007; Rh 0.021 and 0.070; O 0.001 and 0.002 μB.", "The remaining notes are on the crystal's structure and ground state.", "The search of magnetic orders also led to another form, with space group C2/c and 10.90 Å³ per atom, which is 4 meV per atom lower.", "The magnetic order is undecided, since the lowest states are too close to rank with confidence.", "The crystal comes out as a metal with its U, which suits insulators: a U favours moments, and an order of charges or orbitals that would open a gap can be missed."]}, "run_times": {"this_property": ["r²SCAN single point with force-theorem magnetic anisotropy, 2 runs (18 atoms, 320 k-points, spin-polarised): 43 s and 1.8 min (2,560-point k-mesh for the non-self-consistent bands) on 16 vCPUs (AMD EPYC).", "pymatgen, Ewald sums of magnetic dipoles: 1 s on 4 vCPUs (AMD EPYC).", "Together these used 40 vCPU-minutes."]}}